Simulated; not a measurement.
{"formula": "Ca2FeO4", "space_group": "Cmce", "property": "altermagnetism and spin splitting", "method": {"name": "r²SCAN+U (U = 2.5 eV on Fe)", "program": "dft", "known_error": "Its classing of a given order agreed with a second analysis for all 137 antiferromagnets in our tests, so it is as sure as the calculated order and structure."}, "notes": ["These values belong to the calculated collinear order, which may well not be the real one, and another order would have others.", "The remaining notes are on the crystal's structure and ground state.", "r²SCAN+U can choose the wrong magnetic order, or give one to a crystal that really has none."], "caution": "The crystal's structure or ground state is in some doubt; see the notes after the results.", "structure": {"cell": {"a": 5.306, "b": 11.613, "c": 5.419}, "sites": [["Ca", "8f", 0, 0.1435, 0.4843], ["Fe", "4a", 0, 0, 0], ["O", "8e", 0.25, 0.4845, 0.25], ["O", "8f", 0, 0.1639, 0.0462]], "relaxed_in": "r²SCAN+U (U = 2.5 eV on Fe)", "starting_structure": "a calculated one, made by putting other elements into a structure from the Materials Project or the Crystallography Open Database and relaxing it with the learned potential PET-OMat"}, "values": {"is_altermagnet": false, "largest_spin_moment_within_a_sphere_μB": 3.44}, "ground_state": {"method": "r²SCAN+U", "program": "dft", "energy_above_hull_meV_per_atom": 1, "magnetic_order": "antiferromagnetic", "kind_of_order_is_decided_in_this_method": false}, "notes_on_the_results": {"notes": ["In the calculated order, spins are parallel out to 5.42 Å, and opposed in all of the Fe–Fe pairs at 6.38 Å and in all at 6.41 Å. The real crystal's pattern can be another.", "It isn't an altermagnet, since a translation takes one spin's atoms to the other's, which makes the two spins' bands the same at every k-point. Of the orders that were searched, the best altermagnet lies 252 meV per Fe higher. That compares the best order of each sort on the structure and k-points of the search's rougher runs, and so leaves out what each gains by relaxing.", "The remaining notes are on the crystal's structure and ground state.", "The magnetic order is undecided, since the lowest states are too close to rank with confidence.", "The crystal comes out as a metal with its U, which suits insulators: a U favours moments, and an order of charges or orbitals that would open a gap can be missed."]}}